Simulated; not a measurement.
{"formula": "K2Ag", "space_group": "P6/mmm", "property": "plasma frequency and Fermi velocity", "method": {"name": "r²SCAN", "program": "The DFT code and BoltzTraP2 26.3.1", "known_error": "In our tests on 28 metals, its plasma frequencies missed the measured ones by 13% in the median and were mostly too high, most of all in the magnets Fe and FeSn, at 1.7 and 2.6 times the measured."}, "notes": ["BoltzTraP2 interpolated the bands from 144 irreducible k-points. The sums over the Fermi surface are at 300 K, without spin–orbit coupling. The plasma frequency is Drude's, unscreened. All electrons are taken to have one mean free path λ, which isn't calculated. Correlations that make electrons heavier are left out."], "caution": "The crystal's structure or ground state is in some doubt; see the notes after the results.", "values": {"plasma_frequency_eV": 3.54, "rms_fermi_velocity_1e5_m_per_s": 6.78, "resistivity_times_mean_free_path_1e-16_ohm_m2": 27.0, "lowest_plasma_frequency_eV": 3.46, "highest_plasma_frequency_eV": 3.69, "resistivity_times_mean_free_path_along_best_axis_1e-16_ohm_m2": 22.8, "resistivity_times_mean_free_path_along_worst_axis_1e-16_ohm_m2": 29.7}, "structure": {"cell": {"a": 5.864, "c": 3.819}, "sites": [["K", "2c", "1/3", "2/3", 0], ["Ag", "1b", 0, 0, 0.5]], "relaxed_in": "r²SCAN", "starting_structure": "a calculated one from the Materials Cloud three-dimensional crystals database, as copied in the data set Massive Atomic Diversity"}, "ground_state": {"method": "r²SCAN", "program": "dft", "energy_above_hull_meV_per_atom": 222, "magnetic_order": "none"}, "notes_on_the_results": {"notes": ["The plasma frequency is 3.46 eV in the ab plane and 3.69 along c, with a root mean square of 3.54. On their own k-mesh, these sums have 0.40 states per eV and atom at the Fermi level.", "The resistivity times λ is 29.7 × 10⁻¹⁶ Ω m² in the ab plane and 22.8 along c, with a harmonic mean of 27.0.", "The remaining notes are on the crystal's structure and ground state.", "Another structure of this formula, one from Alexandria in space group P-1, lies 184 meV per atom below the crystal."]}, "run_times": {"this_property": ["r²SCAN single point with band energies, 3 runs (3 atoms, 490 k-points): from 7 s (bands at 70 k-points) to 11 s (bands at 320 k-points) on 4 vCPUs (AMD EPYC), summing to 25 s.", "BoltzTraP2, band interpolation and Boltzmann transport, 2 runs (3 atoms, 2 bands): 5 s (144 irreducible k-points) and 6 s (70 irreducible k-points) on 4 vCPUs (AMD EPYC).", "Together these used 2.4 vCPU-minutes."]}}